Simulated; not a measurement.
{"formula": "C6H4Cl2N2O", "space_group": "C2/c", "property": "relaxed structure and formation energy", "method": {"name": "r²SCAN+rVV10", "program": "dft", "known_error": "On molecular and organic crystals with hydrogen in our tests, none with a Hubbard U, it put 14 formation energies 0.1 eV per atom below their measured enthalpies, and made volumes 5% too small, on average. Its competing phases and elements may have used any of our builds. Put on one zero, their energies agreed within 0.13 meV per atom in nine of ten, but about one magnetic run in fifty ended in another state."}, "notes": ["The hull is built from a list of measured and predicted phases of these elements, in the same method. Most of those were relaxed by a learned potential and then loosely by DFT, which in a few left the potential's cell as it was.", "The formation energy leaves out zero-point energy, which matters with so much hydrogen, and in our tests those of compounds rich in N–H bonds lay 0.06 to 0.19 eV per atom below their measured enthalpies.", "The cohesive energy is relative to free atoms, and not to free molecules.", "An organic compound can lie far above the hull and still keep, since its bonds change only over high barriers.", "The groups are judged by their atoms' distances, and leave out bonds to metals.", "A label such as C1 counts that element's sites, in the structure's order.", "The formation energy is relative to graphite, H₂ molecules, O₂ molecules, N₂ molecules and Cl₂ molecules.", "Our list of phases has no other structure of this formula, so none was compared.", "In a crystal of molecules, the gap in r²SCAN+rVV10 was typically 35 to 45% narrower than by G₀W₀ in our tests."], "values": {"formation_energy_eV_per_atom": -0.2, "energy_above_hull_meV_per_atom": 250, "cohesive_energy_eV_per_atom": 4.91, "band_gap_eV": 3.03, "gap_is_direct": false, "least_direct_gap_eV": 3.27, "density_g_per_cm3": 1.85, "volume_Å3_per_atom": 11.44, "magnetic_order": "none", "covalent_groups_of_non_metals_per_formula_unit": {"C6H4Cl2N2O": 1}, "dimensions_of_bonding": 0, "is_polar": false, "nearest_neighbours_Å": {"H–N": 1.03, "C–H": 1.08, "C–O": 1.22, "C–N": 1.33, "C–C": 1.38, "C–Cl": 1.72}, "neighbours": {"C1": "1 H at 1.08 Å and 2 C at 1.38 and 1.39 Å (C–C–C 118°)", "C2 and C3": "2 C at 1.38 to 1.40 Å (119° apart) and 1 Cl at 1.72 to 1.73 Å", "C4": "1 H at 1.08 Å, 1 N at 1.33 Å and 1 C at 1.39 Å (N–C–C 122°)", "C5": "2 N at 1.33 and 1.39 Å and 1 C at 1.40 Å", "C6": "1 H at 1.10 Å, 1 O at 1.22 Å and 1 N at 1.36 Å (O–C–N 123°)", "H1, H2 and H4": "1 C at 1.08 to 1.10 Å", "H3": "1 N at 1.03 Å, facing 1 O at 1.88 Å (N–H···O 166°)", "O": "1 C at 1.22 Å", "N1": "2 C at 1.33 Å (120° apart)", "N2": "1 H at 1.03 Å and 2 C at 1.36 and 1.39 Å (C–N–C 124°)", "Cl1 and Cl2": "1 C at 1.72 to 1.73 Å"}, "lowest_mixture_of_other_formulas": [{"formula": "NH4Cl", "space_group": "P-43m", "share_of_atoms": 0.4, "formation_energy_eV_per_atom": -0.706, "structure_is_from": "the Materials Project"}, {"formula": "C", "share_of_atoms": 0.344}, {"formula": "CO2", "space_group": "Pa-3", "share_of_atoms": 0.1, "formation_energy_eV_per_atom": -1.384, "structure_is_from": "the Materials Project"}, {"formula": "C2Cl6", "space_group": "Pnma", "share_of_atoms": 0.089, "formation_energy_eV_per_atom": -0.301, "structure_is_from": "the Materials Project"}, {"formula": "N2", "space_group": "P4_2/mnm", "share_of_atoms": 0.067, "formation_energy_eV_per_atom": -0.047, "structure_is_from": "the Materials Project"}], "energy_above_that_mixture_meV_per_atom": 250}, "measured": ["The calculation began from the structure of COD 2206288 (doi:10.1107/S1600536805017605).", "Measured: volume 12.30 Å³/atom (298 K, diffraction)."], "structure": {"cell": {"a": 28.474, "b": 3.636, "c": 15.022, "beta": 118.07}, "sites": [["C", "8f", 0.0725, 0.2269, 0.0444], ["C", "8f", 0.083, 0.3648, 0.1381], ["C", "8f", 0.1132, 0.2236, 0.0189], ["C", "8f", 0.1336, 0.4959, 0.2027], ["C", "8f", 0.1635, 0.3598, 0.0879], ["C", "8f", 0.2468, -0.0189, 0.8774], ["H", "8f", 0.0336, 0.1248, -0.0088], ["H", "8f", 0.1433, 0.3939, 0.7765], ["H", "8f", 0.2006, 0.2344, -0.0007], ["H", "8f", 0.2432, 0.1582, 0.3098], ["O", "8f", 0.2103, -0.0117, 0.8988], ["N", "8f", 0.1724, 0.4931, 0.1771], ["N", "8f", 0.2052, 0.3583, 0.0645], ["Cl", "8f", 0.033, 0.3736, 0.1726], ["Cl", "8f", 0.101, 0.0544, 0.903]], "relaxed_in": "r²SCAN+rVV10", "before_relaxation": {"source": "a measured one from the Crystallography Open Database", "space_group": "C2/c", "cell": {"a": 28.869, "b": 3.76, "c": 15.403, "beta": 118.04}, "sites": [["C", "8f", 0.0742, 0.2261, 0.0438], ["C", "8f", 0.0846, 0.3522, 0.1353], ["C", "8f", 0.114, 0.2258, 0.019], ["C", "8f", 0.1342, 0.4716, 0.1984], ["C", "8f", 0.1635, 0.3507, 0.0861], ["C", "8f", 0.2472, 0.0092, 0.8775], ["H", "8f", 0.041, 0.1431, 0], ["H", "8f", 0.141, 0.4449, 0.76], ["H", "8f", 0.2, 0.2557, 0.0094], ["H", "8f", 0.2416, 0.0962, 0.3187], ["O", "8f", 0.2111, 0.0134, 0.8972], ["N", "8f", 0.1731, 0.4721, 0.1744], ["N", "8f", 0.2051, 0.3509, 0.0639], ["Cl", "8f", 0.0357, 0.3598, 0.1704], ["Cl", "8f", 0.1021, 0.0695, 0.905]]}}, "notes_on_the_results": {"notes": ["DFT reaches this structure both by itself and after a learned potential has taken the relaxation's first steps. No distortion of lower symmetry was looked for, except any that an order of spins or orbitals brings, so the crystal may be unstable against one.", "Its volume ends 7% smaller than in the measured structure from which it began. The calculation leaves out thermal and zero-point expansion.", "The strongest bonds, judged by their lengths, form separate C₆H₄ON₂Cl₂ groups, and the shortest contact between those is H–O at 1.88 Å. Between atoms other than H it is O–N at 2.89 Å.", "The relaxed crystal is itself among the listed phases, and the Materials Project or the COD lists a sample in its space group.", "No moments survive from a start with parallel spins.", "The band gap is indirect, from Γ to the zone-boundary point k = (0.5, 0.5, 0). The least direct gap lies at the zone-boundary point k = (1, 0, 0). Here k is in the reciprocal axes of the conventional cell."]}, "run_times": {"relaxation_and_ground_state": ["The learned potential PET-MAD, first guess at the structure, which DFT may not use (60 atoms): 29 s on 4 vCPUs (AMD EPYC).", "r²SCAN+rVV10 single point, 2 runs (60 atoms, 20 k-points, spin-polarised): 12 to 15 s each on 16 vCPUs.", "r²SCAN+rVV10 relaxation, 4 runs (60 atoms): from 24 s (20 k-points, 7 steps) to 82 s (80 k-points, 2 steps) on 16 vCPUs (Intel Xeon), summing to 3.1 min.", "r²SCAN+rVV10 single point with band energies, 2 runs (60 atoms, 20 k-points): 16 s (bands at 48 k-points) and 27 s (bands at 31 k-points) on 16 vCPUs.", "Together these used 70 vCPU-minutes."]}}